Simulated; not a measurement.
{"formula": "Sc3ZrCu2", "space_group": "P4/mmm", "property": "plasma frequency and Fermi velocity", "method": {"name": "r²SCAN", "program": "The DFT code and BoltzTraP2 26.3.1", "known_error": "In our tests on 28 metals, its plasma frequencies missed the measured ones by 13% in the median and were mostly too high, most of all in the magnets Fe and FeSn, at 1.7 and 2.6 times the measured."}, "notes": ["BoltzTraP2 interpolated the bands from 1425 irreducible k-points. The sums over the Fermi surface are at 300 K, without spin–orbit coupling. The plasma frequency is Drude's, unscreened. All electrons are taken to have one mean free path λ, which isn't calculated. Correlations that make electrons heavier are left out.", "These are the figures of the magnetic order that is given, and can change much with that order."], "caution": "The crystal's structure or ground state is in some doubt; see the notes after the results.", "values": {"plasma_frequency_eV": 3.24, "rms_fermi_velocity_1e5_m_per_s": 3.18, "resistivity_times_mean_free_path_1e-16_ohm_m2": 15.9, "lowest_plasma_frequency_eV": 2.72, "highest_plasma_frequency_eV": 3.48, "resistivity_times_mean_free_path_along_best_axis_1e-16_ohm_m2": 14.1, "resistivity_times_mean_free_path_along_worst_axis_1e-16_ohm_m2": 21.2}, "structure": {"cell": {"a": 3.226, "c": 11.093}, "sites": [["Sc", "1a", 0, 0, 0], ["Sc", "2g", 0, 0, 0.2938], ["Zr", "1d", 0.5, 0.5, 0.5], ["Cu", "2h", 0.5, 0.5, 0.1465]], "relaxed_in": "r²SCAN", "starting_structure": "a calculated one from the Alexandria database"}, "ground_state": {"method": "r²SCAN", "program": "dft", "energy_above_hull_meV_per_atom": 31, "magnetic_order": "antiferromagnetic", "kind_of_order_is_decided_in_this_method": false}, "notes_on_the_results": {"notes": ["The plasma frequency is 3.48 eV in the ab plane and 2.72 along c, with a root mean square of 3.24. On their own k-mesh, these sums have 0.77 states per eV and atom at the Fermi level.", "The resistivity times λ is 14.1 × 10⁻¹⁶ Ω m² in the ab plane and 21.2 along c, with a harmonic mean of 15.9.", "The remaining notes are on the crystal's structure and ground state.", "The magnetic order is undecided, since the lowest states are too close to rank with confidence. DFT often gives a metal weak moments that the real one lacks, so this one's may not be real."]}, "run_times": {"this_property": ["r²SCAN single point with band energies, 12 runs (12 atoms, 512 k-points, spin-polarised): from 35 s (bands at 108 k-points) to 71 s (bands at 320 k-points) on 16 vCPUs (AMD EPYC), summing to 12 min.", "BoltzTraP2, band interpolation and Boltzmann transport, 5 runs (12 atoms, 22 bands): from 5 s (46 irreducible k-points) to 22 s (1,425 irreducible k-points) on 4 vCPUs (AMD EPYC), summing to 50 s.", "Together these used 3.2 vCPU-hours."]}}